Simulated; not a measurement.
{"formula": "HfNi2ZnAl4", "space_group": "I4/mmm", "property": "Bader charges", "method": {"name": "r²SCAN, with Bader's analysis of the density", "program": "our DFT code", "known_error": "In our tests on over 100 crystals, our DFT code's and VASP's mean charges of an element differed by 0.01 e in the median, and by about 0.3 e at most, in perchlorates, where our DFT code's match a calculation with all the electrons."}, "notes": ["A Bader charge is not an oxidation state: in a salt it's usually smaller, and in an alloy it also counts how the atoms share the space.", "Our own script averages the atoms' charges, and gives any maximum of the density on a bond between two like atoms of a non-metal or metalloid to those atoms.", "Electrons between the atoms, as in an electride, count as an atom's unless the density has a maximum there.", "The values leave out spin–orbit coupling."], "values": {"mean_charges_e": {"Hf": 1.01, "Ni": -2.3, "Zn": -0.73, "Al": 1.08}, "mean_basin_volumes_Å3": {"Hf": 15.9, "Ni": 20.1, "Zn": 17.3, "Al": 10.0}}, "structure": {"cell": {"a": 3.97, "c": 14.41}, "sites": [["Hf", "2a", 0, 0, 0], ["Ni", "4e", 0, 0, 0.2387], ["Zn", "2b", 0, 0, 0.5], ["Al", "8g", 0, 0.5, 0.146]], "relaxed_in": "r²SCAN", "starting_structure": "a calculated one, made by putting other elements into a structure from the Materials Project or the Crystallography Open Database and relaxing it with the learned potential PET-OMat"}, "ground_state": {"method": "r²SCAN", "program": "our DFT code", "energy_above_hull_meV_per_atom": 41, "magnetic_order": "none"}, "run_times": {"this_property": ["Our DFT code, r²SCAN single point with Bader charges (8 atoms, 800 k-points): 26 s on 4 vCPUs (AMD EPYC)."]}}